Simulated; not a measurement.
{"material": "amorphous Sb₄₃Te₅₇", "family": "infrared chalcogenide glasses", "design": {"base": "Te", "second": "Sb", "second_percent": 43, "third": null, "third_percent": 0, "fourth": null, "fourth_percent": 0}, "nominal_atomic_percent": {"Sb": 43.0, "Te": 57.0}, "method": "One cell of this glass, which learned potentials quenched from the melt and DFT then relaxed. One cell's values scatter about the glass's. The melts were cooled under a load, which was chosen to bring six trial glasses near their measured densities. So fast a quench leaves more disorder than a real glass has, and the composition may really crystallise or unmix. VASP then calculated the cells in r²SCAN+rVV10 at one k-point, without spin. A cell counts as relaxed if no force is over 0.15 eV/Å. A learned potential proposes how the ions follow a strain or a field, and directions in which it slides are pinned. That can leave one cell's modulus a fifth too high. The moduli are Voigt's averages, an upper bound. Neighbours are counted within 0.4 Å of the sum of their covalent radii but not across four-membered rings, and their means are over the atoms. The mean bond length averages each kind of bond's median. The formation energy is from the elements' crystals and molecules, whose runs had their own cutoff and k-meshes, with no correction. The electrons' responses are plain r²SCAN's. The spectrum is of independent electrons on a finer mesh, with the empty bands raised by HSE06's shift. Tauc's line is fitted where α is 100,000 to 400,000 per cm. The index is at 1550 nm, from that spectrum alone. The index leaves out the defects' absorption, below the Tauc gap or under 0.25 eV in r²SCAN. A nearly gapless cell's index can be a fifth from the others'.", "check_against_measurements": {"summary": "Against measurements on chalcogenide films and glasses, this method's mean error, and its root-mean-square error in a change, were: density 3% low and 4% (32 cases, and 1 with no value); Young's modulus 14% low and 20% (32 cases); index 7% high and 11% (18 cases); dielectric constant κ 4% high and 24% (8 cases, and 2 with no value); Tauc gap 22% low and 29% (27 cases). Over amorphous materials of all sorts, they were 1% high and 2% for 50 bond lengths, and 1% high and 13% for 53 coordination numbers. Between like materials the Tauc gap did no better than predicting no change. There were too few cases to judge dielectric constant κ. No formation energy or thermal conductivity was compared.", "properties": {"density": {"bar": "met", "least_change_taken_as_resolved": "10%"}, "Young's modulus": {"bar": "missed, with an error in a change of 20%, against a bar of 13% and 44% for predicting no change", "least_change_taken_as_resolved": "22%"}, "refractive index": {"bar": "missed, with an error in a change of 11%, against a bar of 3.5% and 22% for predicting no change", "least_change_taken_as_resolved": "13%"}, "mean bond length": {"bar": "missed, with an error in a change of 2.7% among films, against a bar of 2% and 22% for predicting no change", "least_change_taken_as_resolved": "4%"}, "mean coordination number": {"bar": "missed, with an error in a change of 13% (15% among films), against a bar of 10% and 69% for predicting no change", "least_change_taken_as_resolved": "17%"}}, "failed": {"Tauc gap, between like materials": "an error in a change of 29%, against a bar of 9% and 24% for predicting no change"}}, "atoms_in_the_cell": {"Sb": 42, "Te": 56}, "density_g_per_cm3": 5.877, "youngs_modulus_gpa": 19.247, "mean_coordination": 2.531, "mean_bond_length_angstrom": 2.895, "formation_energy_ev_per_atom": 0.001, "bulk_modulus_gpa": 17.452, "shear_modulus_gpa": 7.312, "failures": [], "structure_from_the_learned_potential": {"cubic_cell_side_angstrom": 14.892, "positions_angstrom": {"Sb": [[2.08, 9.515, 14.664], [12.199, 4.167, 10.447], [5.078, 3.26, 3.034], [10.196, 10.074, 4.676], [7.123, 1.965, 7.34], [1.298, 2.736, 10.731], [1.027, 5.508, 7.065], [13.486, 8.056, 8.207], [2.176, 9.589, 5.8], [6.754, 2.342, 13.342], [13.707, 9.885, 2.523], [1.773, 7.951, 10.706], [1.259, 12.186, 0.52], [11.532, 3.128, 1.442], [12.985, 9.618, 13.009], [13.817, 11.67, 6.586], [5.037, 0.747, 10.206], [0.686, 0.649, 8.205], [11.735, 11.623, 10.98], [13.022, 14.098, 8.06], [6.512, 12.24, 3.438], [12.591, 1.032, 13.275], [4.998, 5.524, 11.673], [9.785, 4.598, 12.077], [6.876, 6.364, 8.463], [10.262, 4.776, 8.14], [9.246, 14.53, 4.447], [1.535, 1.848, 14.781], [0.159, 2.226, 4.547], [11.262, 2.908, 5.432], [4.232, 14.805, 0.369], [9.25, 0.264, 11.304], [1.284, 6.449, 2.884], [5.733, 8.511, 5.232], [5.598, 10.051, 13.835], [9.365, 7.174, 0.567], [9.451, 13.041, 9.295], [8.098, 11.452, 13.28], [3.987, 14.181, 6.942], [4.039, 9.608, 9.866], [9.751, 10.586, 1.908], [5.123, 6.816, 1.004]], "Te": [[0.783, 10.304, 12.173], [14.466, 3.922, 0.015], [9.579, 8.979, 13.265], [6.897, 5.347, 13.777], [14.728, 7.946, 0.41], [14.201, 3.18, 7.311], [12.133, 12.014, 4.099], [4.664, 12.036, 1.006], [13.283, 11.82, 0.164], [9.392, 2.69, 3.304], [2.77, 6.583, 13.066], [7.745, 8.735, 7.201], [6.12, 8.183, 11.237], [8.433, 12.048, 5.784], [14.553, 7.949, 4.772], [10.884, 13.584, 13.123], [11.898, 6.362, 6.533], [6.55, 1.456, 1.183], [6.757, 14.064, 8.403], [0.409, 0.152, 12.812], [12.057, 1.348, 10.313], [12.731, 0.542, 4.973], [3.62, 2.586, 12.369], [13.403, 4.289, 3.389], [3.839, 2.058, 7.635], [2.515, 4.572, 4.856], [1.061, 11.589, 3.238], [11.305, 7.685, 2.522], [7.181, 9.397, 2.366], [6.617, 14.332, 12.528], [8.67, 13.26, 1.693], [4.734, 11.116, 5.771], [12.314, 0.418, 1.353], [14.574, 4.648, 12.16], [8.11, 10.867, 10.496], [1.19, 10.526, 8.286], [6.728, 5.642, 3.009], [3.203, 0.296, 2.961], [7.346, 3.012, 10.051], [7.95, 4.802, 6.278], [3.435, 4.496, 1.074], [11.431, 5.963, 13.948], [2.666, 4.893, 9.303], [9.824, 1.015, 7.149], [9.595, 2.262, 13.914], [6.449, 0.25, 4.528], [12.605, 7.437, 10.78], [14.125, 12.859, 10.393], [4.086, 11.579, 12.029], [1.284, 14.244, 5.779], [0.323, 0.424, 2.073], [11.748, 10.273, 7.988], [2.915, 13.607, 9.557], [3.714, 7.563, 7.166], [9.365, 6.862, 9.84], [3.298, 8.46, 2.701]]}}, "structure_relaxed_by_dft": {"cubic_cell_side_angstrom": 15.131, "positions_angstrom": {"Sb": [[2.225, 9.554, 14.889], [12.566, 4.211, 10.652], [5.134, 3.424, 3.193], [10.41, 10.284, 4.39], [7.3, 2.012, 7.531], [2.007, 2.807, 10.097], [1.091, 5.826, 7.133], [13.34, 7.934, 8.089], [1.804, 9.687, 5.997], [7.057, 2.622, 13.825], [14.086, 10.115, 2.475], [1.687, 8.148, 10.894], [1.515, 12.342, 0.507], [11.846, 3.175, 1.533], [13.187, 9.731, 13.389], [13.887, 11.652, 6.526], [5.478, 0.564, 10.649], [0.379, 0.205, 8.398], [11.785, 11.578, 11.477], [13.037, 13.867, 8.204], [6.743, 12.492, 3.682], [12.967, 0.95, 13.307], [4.903, 5.541, 11.964], [10.234, 4.64, 12.418], [6.728, 6.874, 8.761], [10.17, 4.981, 8.375], [9.428, 14.875, 4.578], [1.592, 1.54, 14.728], [0.247, 2.316, 4.736], [11.665, 3.104, 5.595], [4.49, 0.087, 0.453], [9.468, 0.211, 11.507], [1.442, 6.442, 2.918], [5.74, 8.913, 5.253], [5.611, 10.474, 14.201], [9.59, 7.342, 0.625], [9.367, 13.155, 9.558], [8.244, 11.554, 13.526], [3.854, 14.452, 7.155], [3.935, 9.937, 10.181], [9.841, 11.078, 1.666], [5.198, 6.869, 1.086]], "Te": [[0.715, 10.375, 12.493], [14.828, 3.696, 14.675], [9.658, 9.026, 13.472], [7.037, 5.519, 13.942], [15.089, 8.055, 0.528], [14.649, 3.493, 7.431], [12.413, 12.266, 4.094], [4.75, 12.403, 1.067], [13.659, 11.921, 0.177], [9.741, 2.786, 3.45], [2.728, 6.583, 13.413], [7.744, 9.023, 7.293], [5.936, 8.339, 11.415], [8.721, 12.245, 5.805], [14.89, 7.914, 4.852], [11.112, 13.768, 13.339], [11.394, 6.506, 6.424], [6.787, 1.719, 1.403], [6.859, 14.147, 8.578], [0.371, 14.896, 12.882], [12.399, 1.298, 10.433], [13.075, 0.647, 5.244], [3.668, 2.648, 12.431], [13.632, 4.336, 3.524], [3.907, 2.091, 7.93], [2.621, 4.731, 5.009], [1.262, 11.712, 3.216], [11.631, 8.0, 2.445], [7.392, 9.682, 2.206], [6.942, 14.591, 12.906], [8.994, 13.757, 1.779], [4.664, 11.504, 5.503], [12.658, 0.461, 1.352], [15.042, 4.673, 12.096], [7.96, 11.026, 10.774], [0.686, 9.997, 8.569], [6.75, 5.79, 3.208], [3.343, 0.409, 2.984], [7.297, 2.808, 10.313], [7.866, 4.835, 6.692], [3.568, 4.521, 1.074], [11.731, 6.094, 14.271], [2.976, 5.363, 9.307], [10.012, 1.206, 7.334], [9.891, 2.333, 14.185], [6.619, 0.185, 4.686], [12.606, 7.544, 10.777], [14.134, 12.617, 10.498], [4.058, 11.903, 12.304], [1.3, 14.522, 5.839], [0.378, 0.517, 2.08], [11.751, 10.267, 7.707], [2.479, 13.629, 9.49], [3.781, 7.979, 7.156], [9.238, 7.03, 10.117], [3.357, 8.547, 2.684]]}}, "run_times": ["melt and quench on a learned NEP in LAMMPS, and an anneal on PET-MAD-S 1.6, 6 runs (98 to 102 atoms): 1,034 to 1,215 s each on 4 vCPUs (AMD EPYC).", "r²SCAN+rVV10 relaxation in VASP, 6 runs (98 to 102 atoms): 799 to 2,122 s each on 16 vCPUs (AMD EPYC, Intel Xeon).", "r²SCAN response to a field in VASP (98 atoms): 10,219 s on 16 vCPUs (AMD EPYC).", "r²SCAN+rVV10 elastic constants in VASP, 6 runs (98 to 102 atoms): 957 to 1,372 s each on 16 vCPUs (AMD EPYC, Intel Xeon).", "HSE06 levels in VASP, 4 runs (98 to 102 atoms): 155 to 218 s each on 16 vCPUs (AMD EPYC, Intel Xeon).", "r²SCAN optical spectrum in VASP, 4 runs (98 to 102 atoms): 368 to 546 s each on 16 vCPUs (AMD EPYC, Intel Xeon).", "r²SCAN response to a field in VASP, with no result, 3 runs: 78 to 6,111 s each on 16 vCPUs (AMD EPYC, Intel Xeon)."]}